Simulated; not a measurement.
{"formula": "Sc2Mg2CuAu2Zn", "space_group": "P-4m2", "property": "surface energy and work function", "of": {"face": "(1 0 1)", "terminations": ["half a plane of CuZn, with 2 Sc at 0.95 Å beneath it as cut", "half a plane of CuZn, with 2 Mg at 0.95 Å beneath it as cut"]}, "method": {"name": "r²SCAN on a slab", "program": "dft", "known_error": "In our r²SCAN tests, work functions were 0.2 eV too low on average and up to 0.7 (37 faces of 16 crystals), and five elements' mean surface energies within 21% of measurement; compounds' are untested."}, "notes": ["The surface stress is rough: in our test on one face of a metal, it went from 0.8 to 1.9 N/m with the mesh and the thickness.", "The cut leaves half of one plane on each side, and a face that ends in a whole plane can have very different values.", "The slab's two sides differ, so its energy and stress are their means, and any pair of numbers is in the order of the terminations.", "The slab is bare and stoichiometric. A learned potential (PET-OMat) chose its cut and starting positions, from which r²SCAN relaxed it, with its middle held. A reconstruction may have been missed, and no other thickness was tried.", "The values leave out spin–orbit coupling."], "values": {"mean_surface_energy_J_per_m2": 1.31, "work_function_eV": [3.39, 3.52], "mean_tensile_surface_stress_averaged_over_directions_N_per_m": 1.2, "outer_atoms_move_out_from_slab_middle_A": [{"Cu": -0.54, "Zn": -0.39}, {"Cu": -0.4, "Zn": -0.21}]}, "structure": {"cell": {"a": 4.621, "c": 6.576}, "sites": [["Sc", "2g", 0, 0.5, 0.245], ["Mg", "2g", 0, 0.5, 0.7536], ["Cu", "1a", 0, 0, 0], ["Au", "1b", 0.5, 0.5, 0], ["Au", "1d", 0, 0, 0.5], ["Zn", "1c", 0.5, 0.5, 0.5]], "relaxed_in": "r²SCAN", "starting_structure": "a calculated one from the Open Quantum Materials Database", "slab": {"atoms": 48, "thickness_A": 11.3, "surface_cell": {"a": 8.04, "b": 9.24, "gamma": 90.0}}}, "ground_state": {"method": "r²SCAN", "program": "dft", "energy_above_hull_meV_per_atom": 17, "magnetic_order": "none"}, "notes_on_the_results": {"notes": ["The cut breaks 16.2 Sc–Mg (3.23 to 3.34 Å), 8.1 Au–Zn (3.27 to 3.29 Å), 8.1 Cu–Au (3.27 to 3.29 Å), 5.4 Mg–Au (2.82 to 2.85 Å), 5.4 Mg–Cu (2.82 Å), 5.4 Mg–Zn (2.85 Å), 5.4 Sc–Au (2.82 to 2.85 Å), 5.4 Sc–Cu (2.82 Å) and 5.4 Sc–Zn (2.85 Å) bonds per nm², for the two new faces together.", "Another cut of this face gives 1.29 J/m², as the mean of its two sides."]}, "run_times": {"this_property": ["The learned potential PET-OMat, first guess at the structure, which DFT may not use (8 atoms): 9 s on 4 vCPUs (AMD EPYC).", "The learned potential PET-OMat, screening and relaxations of candidate slabs, 4 runs (at most 112 atoms): from 21 s (1 face) to 4.4 min (13 faces) on 16 vCPUs, summing to 5.8 min.", "r²SCAN relaxation in a fixed cell, 6 runs (cell with vacuum): from 31 s (16 atoms, 64 k-points, 4 steps) to 2.1 min (48 atoms, 20 k-points, 5 steps) on 16 vCPUs, summing to 7.2 min.", "r²SCAN single point, 9 runs: from 17 s (16 atoms, 810 k-points) to 2.0 min (48 atoms, 42 k-points, cell with vacuum) on 16 vCPUs, summing to 7.7 min.", "r²SCAN single point, 3 runs (8 atoms): from 34 s (1,440 k-points) to 83 s (1,512 k-points) on 4 vCPUs (AMD EPYC), summing to 2.9 min.", "Together these used 5.7 vCPU-hours.", "These runs were for 6 cuts of its faces together."]}}